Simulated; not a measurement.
{"formula": "Y3Pd2AuIn3", "space_group": "P-62m", "property": "Mössbauer parameters", "of": {"nucleus": "197Au"}, "method": {"name": "r²SCAN", "program": "dft", "known_error": "Those of linear gold(I) were 11 to 38% too small, and those of square-planar gold(III) up to 1.9 mm/s off, most of all where the measured one is near zero."}, "notes": ["Spin–orbit coupling is left out, which can move the gradients at and beside Au and In. In our tests it moved some heavy elements' by next to nothing, and Bi's in Bi₂Se₃ by over half.", "The line was fitted to shifts from −1.47 to +2.45 mm/s, so one outside that range may be further off."], "values": {"sites": {"Au": {"isomer_shift_mm_per_s": null, "quadrupole_splitting_mm_per_s": 1.55, "Vzz_1e21_V_per_m2": 14.6, "asymmetry": 0, "Vzz_axis": "along c"}}}, "structure": {"cell": {"a": 7.784, "c": 3.794}, "sites": [["Y", "3f", 0.4046, 0, 0], ["Pd", "2d", "1/3", "2/3", 0.5], ["Au", "1a", 0, 0, 0], ["In", "3g", 0.7301, 0, 0.5]], "relaxed_in": "r²SCAN", "starting_structure": "a calculated one from the Open Quantum Materials Database"}, "ground_state": {"method": "r²SCAN", "program": "dft", "energy_above_hull_meV_per_atom": 32, "magnetic_order": "none"}, "notes_on_the_results": {"notes": ["The parameters are for atoms at rest. Velocities are for the γ ray of 77.3 keV. The splitting has the sign of eQVzz, for the ground level's tabulated quadrupole moment Q of +547 mb (Stone, IAEA, INDC(NDS)-0833, 2021).", "At Au the isomer shift comes out as +4.46 mm/s.", "By Löwdin's projections in the DFT code, Au's d orbitals hold 9.57 electrons, and dxy + dx²−y² − (dxz + dyz)/2 − dz² is +0.01, with z along the axis of Vzz. These counts move charge from anions to cations, so they compare only between sites with like neighbours, and to about 0.03 electron. A positive imbalance makes Vzz more positive, but uneven p orbitals, which aren't counted, often outweigh it.", "The isomer shift is against a source in Pt, from the density at the nucleus by a straight line that is fitted to the measured shifts of 12 sites. It misses those by nearly a fifth of their range, so the shift isn't given as a value."]}, "run_times": {"this_property": ["r²SCAN single point with electric field gradients (9 atoms, 2,662 k-points): 2.9 min on 4 vCPUs (Intel Xeon).", "r²SCAN single point with electric field gradients on a coarser k-mesh as a check (9 atoms, 1,088 k-points): 70 s on 4 vCPUs (Intel Xeon).", "r²SCAN single point (9 atoms, 637 k-points): 45 s on 4 vCPUs (AMD EPYC).", "Together these used 19 vCPU-minutes."]}}